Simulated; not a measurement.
{"formula": "Al2HfO5", "space_group": "Cmcm", "property": "electric field gradients and quadrupole couplings", "method": {"name": "r²SCAN", "program": "dft", "known_error": "In our tests on 74 crystals, 83 quadrupole couplings of various elements lay typically 10% from the measured ones, and within 25% four times in five, though small ones can be far off."}, "notes": ["The gradients are for atoms at rest. Vzz is the tensor's principal value of largest size. A coupling is the size of eQVzz/h, for the isotope's tabulated quadrupole moment Q (Stone, IAEA, INDC(NDS)-0833, 2021). A site's number counts its element's sites in the structure's order.", "Spin–orbit coupling is left out, which can move the gradients at and beside Hf. In our tests it moved some heavy elements' by next to nothing, and Bi's in Bi₂Se₃ by over half.", "The remaining notes are on the crystal's structure and ground state.", "The gap in r²SCAN is typically 20 to 30% too narrow, by our tests."], "values": {"sites": {"Al": {"Vzz_1e21_V_per_m2": 1.98, "asymmetry": 0.29, "Vzz_axis": "towards a neighbouring O", "isotope": "27Al", "quadrupole_coupling_size_MHz": 7.04, "highest_NQR_line_MHz": 2.08}, "Hf": {"Vzz_1e21_V_per_m2": -5.94, "asymmetry": 0.45, "isotope": "177Hf", "quadrupole_coupling_size_MHz": 484, "highest_NQR_line_MHz": 102}, "O1": {"Vzz_1e21_V_per_m2": 2.32, "asymmetry": 0.39, "isotope": "17O", "quadrupole_coupling_size_MHz": 1.44, "highest_NQR_line_MHz": 0.419}, "O2": {"Vzz_1e21_V_per_m2": 1.6, "asymmetry": 0.47, "isotope": "17O", "quadrupole_coupling_size_MHz": 0.989, "highest_NQR_line_MHz": 0.285}, "O3": {"Vzz_1e21_V_per_m2": 2.59, "asymmetry": 0.07, "isotope": "17O", "quadrupole_coupling_size_MHz": 1.6, "highest_NQR_line_MHz": 0.48}}}, "structure": {"cell": {"a": 3.634, "b": 9.515, "c": 10.216}, "sites": [["Al", "8f", 0, 0.1368, 0.0474], ["Hf", "4c", 0, 0.8119, 0.25], ["O", "4c", 0, 0.2224, 0.25], ["O", "8f", 0, 0.0403, 0.6127], ["O", "8f", 0, 0.3102, 0.5618]], "relaxed_in": "r²SCAN", "starting_structure": "a calculated one from the Materials Project"}, "ground_state": {"method": "r²SCAN", "program": "dft", "energy_above_hull_meV_per_atom": 96, "magnetic_order": "none"}, "notes_on_the_results": {"notes": ["By Löwdin's projections, Al's p orbital along the axis of Vzz holds 0.40 electrons, and the two across it 0.41 each on average. These counts move charge from anions to cations, so they compare only between sites with like neighbours, and to about 0.03 electron. In our tests an imbalance of under 0.2 electron followed the gradient poorly."]}, "run_times": {"this_property": ["r²SCAN single point with electric field gradients (16 atoms, 240 k-points): 12 s on 4 vCPUs (AMD EPYC).", "r²SCAN single point (16 atoms, 240 k-points): 17 s on 4 vCPUs (AMD EPYC).", "Together these used 1.9 vCPU-minutes."]}}